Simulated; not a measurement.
{"formula": "Ti2Ta2NbB6", "space_group": "Cmmm", "property": "orbital make-up of the electronic states", "method": {"name": "r²SCAN, with Löwdin's projections of the states", "program": "our DFT code", "known_error": "In our tests on 61 crystals, our DFT code and VASP agreed within 0.05 eV on a centre and 1 point on a share nine times in ten, but another choice of orbitals often changes a share by 10 to 60% of itself, and typically moves a centre by 0.1 eV, or by 0.3 for an early metal's d and 0.7 for a metal's p."}, "notes": ["Our DFT code projects the states on free atoms' orbitals, made orthogonal by Löwdin's method, and our own script averages over energy, so counts and shares are approximate.", "A shell's centre is the mean energy of the middle 80% of its filled states, over all its element's atoms, and its marks are the means around their 10% and 90% points. Its count includes its share of the bonds, so a formally empty shell has one too.", "Energies are from the Fermi level, and states are counted down to −17 eV. A shell may have gaps between its marks, so its centre is a mean and needn't be a level. Weight in a distant band can pull a mark far out, and the centre too.", "Densities of states are of both spins, and are converged to about 5%, except beside narrow peaks and in dips. Those at the Fermi level are averaged over about 0.1 eV, so beside a steep edge they take in its tail.", "The rest of the states lies in shells that aren't named, such as most elements' outer s, or in no orbital, as between the atoms. Most metals' empty p shells aren't projected on, so their neighbours' counts and shares take in part of that weight.", "These states are calculated without spin–orbit coupling, which would split Ta 5d."], "structure": {"cell": {"a": 3.095, "b": 22.518, "c": 3.276}, "sites": [["Ti", "4i", 0, 0.3863, 0], ["Ta", "4j", 0, 0.1931, 0.5], ["Nb", "2a", 0, 0, 0], ["B", "4i", 0, 0.2727, 0], ["B", "4j", 0, 0.0824, 0.5], ["B", "4j", 0, 0.4595, 0.5]], "relaxed_in": "r²SCAN", "starting_structure": "a calculated one from the Open Quantum Materials Database"}, "values": {"filled_shells": {"Ti 3d": {"electrons_per_atom": 2.9, "centre_eV": -2.22, "lower_mark_eV": -5.8, "upper_mark_eV": -0.5}, "Ta 5d": {"electrons_per_atom": 3.9, "centre_eV": -2.95, "lower_mark_eV": -7.2, "upper_mark_eV": -0.8}, "Nb 4d": {"electrons_per_atom": 4.1, "centre_eV": -3.96, "lower_mark_eV": -9.3, "upper_mark_eV": -1.1}, "B 2p": {"electrons_per_atom": 2.5, "centre_eV": -4.57, "lower_mark_eV": -9.0, "upper_mark_eV": -2.1}}, "states_at_the_fermi_level_per_eV_per_atom": 0.18, "mean_states_per_eV_per_atom_in_ranges_from_the_fermi_level": {"−1.5 to 0 eV": 0.38, "−0.3 to 0 eV": 0.23, "0 to 0.3 eV": 0.16, "0 to 1.5 eV": 0.27}, "shares_at_the_fermi_level_percent": {"Ti 3d": 40, "Ta 5d": 32, "Nb 4d": 14, "B 2p": 12, "the rest": 3}, "states_at_the_fermi_level_per_eV_per_atom_of_its_element": {"Ti 3d": 0.4, "Ta 5d": 0.32, "Nb 4d": 0.28, "B 2p": 0.041}}, "ground_state": {"method": "r²SCAN", "program": "our DFT code", "energy_above_hull_meV_per_atom": 18, "magnetic_order": "none"}, "notes_on_the_results": {"notes": ["Within 1.5 eV of the Fermi level the density of states, per eV and atom and averaged over about 0.1 eV, is highest (0.72) at −1.15 eV. It stays above half of that from −1.63 to −0.93 eV, which reaches beyond those 1.5 eV. Within 1.5 eV of the Fermi level it is lowest (0.15) at +0.25 eV."]}, "run_times": {"this_property": ["Our DFT code, r²SCAN single point with density of states (11 atoms, 1,584 k-points, 8,820-point k-mesh for the density of states): 77 s on 16 vCPUs (Intel Xeon)."]}}